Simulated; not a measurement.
{"series": "Loss of X from SeX2 as a radical, in the gas", "what_changes": "the ligand X", "about": "These values are gathered from the members' own records, and the series may have further members that aren't given here. A pair of members is compared in the methods that have both. The methods disagree on it if two put it in opposite orders, each by more than any stated margin, and it's otherwise too close to tell if one is within that margin. Signs are counted likewise. A percentage is null where the mean size is within the margin. Agreement between methods doesn't show that they're right.", "quantities": [{"quantity": "the reaction's enthalpy at 298 K, in kJ/mol", "methods_and_checks": ["Single points, in Gaussian bases, on PBE0-D3(BJ) structures, with shared vibrational and spin–orbit terms. CCSD(T) is in a triple-zeta basis, with MP2's correction to quadruple zeta. A member may never have been made. The check that follows covers only the members that are marked as within it. On 36 measured main-group bond enthalpies (nearly all to H, halogens or alkyls, and none of them to Ga or In), ωB97M-V is off by a mean of 10 kJ/mol (3.1%), and passes the marks that were set beforehand."], "members": [{"member": "SeH2 (X = H)", "note": "It's within the check.", "ωB97M-V": 322.4, "PBE0-D3(BJ)": 319.9, "r²SCAN-D4": 323.8, "ωB97M(2)": 328.3, "CCSD(T)": 328.1}, {"member": "SeMe2 (X = Me)", "note": "It's within the check.", "ωB97M-V": 257.3, "PBE0-D3(BJ)": 257.8, "r²SCAN-D4": 241.9, "ωB97M(2)": 266.2, "CCSD(T)": 259.5}, {"member": "SeEt2 (X = Et)", "note": "It's within the check.", "ωB97M-V": 261.9, "PBE0-D3(BJ)": 260.1, "r²SCAN-D4": 244.8, "ωB97M(2)": 273.2, "CCSD(T)": 269.0}, {"member": "Se(nPr)2 (X = nPr, propyl)", "note": "It's within the check.", "ωB97M-V": 263.2, "PBE0-D3(BJ)": 260.9, "r²SCAN-D4": 245.9, "ωB97M(2)": 275.0, "CCSD(T)": 270.8}, {"member": "Se(iPr)2 (X = iPr, isopropyl)", "note": "It's within the check.", "ωB97M-V": 258.9, "PBE0-D3(BJ)": 253.9, "r²SCAN-D4": 239.9, "ωB97M(2)": 272.5, "CCSD(T)": 269.3}, {"member": "Se(iBu)2 (X = iBu, isobutyl)", "note": "It's within the check.", "ωB97M-V": 266.2, "PBE0-D3(BJ)": 263.9, "r²SCAN-D4": 248.2, "ωB97M(2)": 277.7, "CCSD(T)": 273.3}, {"member": "Se(tBu)2 (X = tBu, tert-butyl)", "note": "It's within the check.", "ωB97M-V": 230.1, "PBE0-D3(BJ)": 221.1, "r²SCAN-D4": 207.8, "ωB97M(2)": 244.7, "CCSD(T)": 242.9}, {"member": "Se(CF3)2 (X = CF3, trifluoromethyl)", "note": "It's within the check.", "ωB97M-V": 263.5, "PBE0-D3(BJ)": 251.8, "r²SCAN-D4": 249.8, "ωB97M(2)": 267.5, "CCSD(T)": 262.6}, {"member": "Se(vinyl)2 (X = vinyl, vinyl)", "ωB97M-V": 297.0, "PBE0-D3(BJ)": 297.6, "r²SCAN-D4": 282.2, "ωB97M(2)": 307.0, "CCSD(T)": 301.1}, {"member": "SePh2 (X = Ph)", "ωB97M-V": 304.2, "PBE0-D3(BJ)": 300.1, "r²SCAN-D4": 283.2, "ωB97M(2)": 315.2, "CCSD(T)": 308.4}, {"member": "Se(SiH3)2 (X = SiH3, silyl)", "note": "It's within the check.", "ωB97M-V": 317.7, "PBE0-D3(BJ)": 313.9, "r²SCAN-D4": 304.8, "ωB97M(2)": 324.7, "CCSD(T)": 319.4}, {"member": "Se(SiMe3)2 (X = SiMe3, trimethylsilyl)", "note": "It's within the check.", "ωB97M-V": 347.3, "PBE0-D3(BJ)": 338.6, "r²SCAN-D4": 329.6, "ωB97M(2)": 352.9, "CCSD(T)": 349.3}, {"member": "SeF2 (X = F)", "note": "It's within the check.", "ωB97M-V": 347.5, "PBE0-D3(BJ)": 341.3, "r²SCAN-D4": 350.3, "ωB97M(2)": 349.0, "CCSD(T)": 340.4}, {"member": "SeCl2 (X = Cl)", "note": "It's within the check.", "ωB97M-V": 242.2, "PBE0-D3(BJ)": 247.7, "r²SCAN-D4": 247.5, "ωB97M(2)": 242.2, "CCSD(T)": 234.4}, {"member": "SeBr2 (X = Br)", "note": "It's within the check.", "ωB97M-V": 184.1, "PBE0-D3(BJ)": 200.1, "r²SCAN-D4": 200.3, "ωB97M(2)": 195.0, "CCSD(T)": 190.0}, {"member": "SeI2 (X = I)", "note": "It's within the check. SeI has a degenerate ground state, whose spin–orbit lowering (about 15 kJ/mol to first order) is treated only roughly, and may be missed in part or wholly. Every method shares that error.", "ωB97M-V": 132.6, "PBE0-D3(BJ)": 150.4, "r²SCAN-D4": 144.9, "ωB97M(2)": 147.0, "CCSD(T)": 143.3}, {"member": "Se(NCO)2 (X = NCO, isocyanato)", "ωB97M-V": 246.0, "PBE0-D3(BJ)": 249.7, "r²SCAN-D4": 240.2, "ωB97M(2)": 257.1, "CCSD(T)": 247.7}, {"member": "Se(NH2)2 (X = NH2, amido)", "ωB97M-V": 231.2, "PBE0-D3(BJ)": 228.3, "r²SCAN-D4": 216.9, "ωB97M(2)": 238.7, "CCSD(T)": 230.5}, {"member": "Se(NHMe)2 (X = NHMe, methylamido)", "ωB97M-V": 207.0, "PBE0-D3(BJ)": 200.6, "r²SCAN-D4": 187.5, "ωB97M(2)": 217.0, "CCSD(T)": 213.0}, {"member": "Se(NHtBu)2 (X = NHtBu, tert-butylamido)", "ωB97M-V": 205.4, "PBE0-D3(BJ)": 198.5, "r²SCAN-D4": 184.6, "ωB97M(2)": 214.1, "CCSD(T)": 209.6}, {"member": "Se(NMe2)2 (X = NMe2, dimethylamido)", "ωB97M-V": 178.0, "PBE0-D3(BJ)": 170.1, "r²SCAN-D4": 154.6, "ωB97M(2)": 189.5, "CCSD(T)": 187.1}, {"member": "Se(NEtMe)2 (X = NEtMe, ethylmethylamido)", "ωB97M-V": 173.3, "PBE0-D3(BJ)": 165.5, "r²SCAN-D4": 149.4, "ωB97M(2)": 184.5, "CCSD(T)": 182.5}, {"member": "Se(NEt2)2 (X = NEt2, diethylamido)", "ωB97M-V": 169.8, "PBE0-D3(BJ)": 159.8, "r²SCAN-D4": 144.5, "ωB97M(2)": 179.9, "CCSD(T)": 179.7}, {"member": "Se(NiPr2)2 (X = NiPr2, diisopropylamido)", "ωB97M-V": 156.8, "PBE0-D3(BJ)": 146.5, "r²SCAN-D4": 127.4, "ωB97M(2)": 162.1, "CCSD(T)": 158.2}, {"member": "Se(hmds)2 (X = hmds, bis(trimethylsilyl)amido)", "ωB97M-V": 236.2, "PBE0-D3(BJ)": 230.8, "r²SCAN-D4": 209.1, "ωB97M(2)": 242.8}, {"member": "Se(OH)2 (X = OH, hydroxo)", "ωB97M-V": 284.6, "PBE0-D3(BJ)": 281.3, "r²SCAN-D4": 280.5, "ωB97M(2)": 292.0, "CCSD(T)": 283.9}, {"member": "Se(OMe)2 (X = OMe, methoxo)", "ωB97M-V": 233.7, "PBE0-D3(BJ)": 225.5, "r²SCAN-D4": 221.5, "ωB97M(2)": 246.0, "CCSD(T)": 243.7}, {"member": "Se(OEt)2 (X = OEt, ethoxo)", "ωB97M-V": 233.8, "PBE0-D3(BJ)": 224.8, "r²SCAN-D4": 221.2, "ωB97M(2)": 247.6, "CCSD(T)": 245.7}, {"member": "Se(OiPr)2 (X = OiPr, isopropoxo)", "ωB97M-V": 243.2, "PBE0-D3(BJ)": 234.3, "r²SCAN-D4": 229.8, "ωB97M(2)": 255.1, "CCSD(T)": 252.6}, {"member": "Se(OtBu)2 (X = OtBu, tert-butoxo)", "ωB97M-V": 242.9, "PBE0-D3(BJ)": 233.3, "r²SCAN-D4": 229.6, "ωB97M(2)": 254.3, "CCSD(T)": 252.0}, {"member": "Se(OSiMe3)2 (X = OSiMe3, trimethylsiloxo)", "ωB97M-V": 293.8, "PBE0-D3(BJ)": 286.8, "r²SCAN-D4": 279.4, "ωB97M(2)": 304.1, "CCSD(T)": 301.2}, {"member": "Se(SH)2 (X = SH, sulfanyl)", "ωB97M-V": 213.5, "PBE0-D3(BJ)": 218.1, "r²SCAN-D4": 211.2, "ωB97M(2)": 216.5, "CCSD(T)": 209.5}, {"member": "Se(SMe)2 (X = SMe, methanethiolato)", "ωB97M-V": 204.4, "PBE0-D3(BJ)": 206.1, "r²SCAN-D4": 197.9, "ωB97M(2)": 209.5, "CCSD(T)": 204.5}], "agreement": {"margin": 4.0, "all methods": {"on_each_member's_sign": {"agree": 33, "disagree": 0}, "on_each_pair's_order": {"agree": 458, "disagree": 23, "too_close_to_tell": 47}}, "PBE0-D3(BJ) against ωB97M-V": {"on_each_member's_sign": {"agree": 33, "disagree": 0}, "on_each_pair's_order": {"agree": 487, "disagree": 1, "too_close_to_tell": 40}, "mean_difference": -3.35, "mean_absolute_difference_as_percent_of_the_mean_size": 2.6, "mean_absolute_difference_in_changes_between_members_as_percent_of_their_mean_size": 11.8}, "r²SCAN-D4 against ωB97M-V": {"on_each_member's_sign": {"agree": 33, "disagree": 0}, "on_each_pair's_order": {"agree": 476, "disagree": 6, "too_close_to_tell": 46}, "mean_difference": -12.7, "mean_absolute_difference_as_percent_of_the_mean_size": 6.2, "mean_absolute_difference_in_changes_between_members_as_percent_of_their_mean_size": 19.7}, "ωB97M(2) against ωB97M-V": {"on_each_member's_sign": {"agree": 33, "disagree": 0}, "on_each_pair's_order": {"agree": 489, "disagree": 2, "too_close_to_tell": 37}, "mean_difference": 9.07, "mean_absolute_difference_as_percent_of_the_mean_size": 3.7, "mean_absolute_difference_in_changes_between_members_as_percent_of_their_mean_size": 6.9}, "CCSD(T) against ωB97M-V": {"on_each_member's_sign": {"agree": 32, "disagree": 0}, "on_each_pair's_order": {"agree": 458, "disagree": 4, "too_close_to_tell": 34}, "mean_difference": 4.68, "mean_absolute_difference_as_percent_of_the_mean_size": 2.5, "mean_absolute_difference_in_changes_between_members_as_percent_of_their_mean_size": 9.8}}}, {"quantity": "the length of the bond that breaks, in Å", "methods_and_checks": ["Relaxed in PBE0-D3(BJ), in the DFT code. On 33 measured gas-phase bond lengths, PBE0-D3(BJ) is off by a mean of 0.009 Å (0.5%), and passes the marks that were set beforehand."], "members": [{"member": "SeH2 (X = H)", "PBE0-D3(BJ)": 1.464}, {"member": "SeMe2 (X = Me)", "PBE0-D3(BJ)": 1.94}, {"member": "SeEt2 (X = Et)", "PBE0-D3(BJ)": 1.952}, {"member": "Se(nPr)2 (X = nPr, propyl)", "PBE0-D3(BJ)": 1.95}, {"member": "Se(iPr)2 (X = iPr, isopropyl)", "PBE0-D3(BJ)": 1.965}, {"member": "Se(iBu)2 (X = iBu, isobutyl)", "PBE0-D3(BJ)": 1.951}, {"member": "Se(tBu)2 (X = tBu, tert-butyl)", "PBE0-D3(BJ)": 1.99}, {"member": "Se(CF3)2 (X = CF3, trifluoromethyl)", "PBE0-D3(BJ)": 1.967}, {"member": "Se(vinyl)2 (X = vinyl, vinyl)", "PBE0-D3(BJ)": 1.889}, {"member": "SePh2 (X = Ph)", "PBE0-D3(BJ)": 1.911}, {"member": "Se(SiH3)2 (X = SiH3, silyl)", "PBE0-D3(BJ)": 2.276}, {"member": "Se(SiMe3)2 (X = SiMe3, trimethylsilyl)", "PBE0-D3(BJ)": 2.29}, {"member": "SeF2 (X = F)", "PBE0-D3(BJ)": 1.73}, {"member": "SeCl2 (X = Cl)", "PBE0-D3(BJ)": 2.145}, {"member": "SeBr2 (X = Br)", "PBE0-D3(BJ)": 2.3}, {"member": "SeI2 (X = I)", "PBE0-D3(BJ)": 2.501}, {"member": "Se(NCO)2 (X = NCO, isocyanato)", "PBE0-D3(BJ)": 1.838}, {"member": "Se(NH2)2 (X = NH2, amido)", "PBE0-D3(BJ)": 1.83}, {"member": "Se(NHMe)2 (X = NHMe, methylamido)", "PBE0-D3(BJ)": 1.832}, {"member": "Se(NHtBu)2 (X = NHtBu, tert-butylamido)", "PBE0-D3(BJ)": 1.829}, {"member": "Se(NMe2)2 (X = NMe2, dimethylamido)", "PBE0-D3(BJ)": 1.828}, {"member": "Se(NEtMe)2 (X = NEtMe, ethylmethylamido)", "PBE0-D3(BJ)": 1.835}, {"member": "Se(NEt2)2 (X = NEt2, diethylamido)", "PBE0-D3(BJ)": 1.853}, {"member": "Se(NiPr2)2 (X = NiPr2, diisopropylamido)", "PBE0-D3(BJ)": 1.834}, {"member": "Se(hmds)2 (X = hmds, bis(trimethylsilyl)amido)", "PBE0-D3(BJ)": 1.857}, {"member": "Se(OH)2 (X = OH, hydroxo)", "PBE0-D3(BJ)": 1.783}, {"member": "Se(OMe)2 (X = OMe, methoxo)", "PBE0-D3(BJ)": 1.778}, {"member": "Se(OEt)2 (X = OEt, ethoxo)", "PBE0-D3(BJ)": 1.777}, {"member": "Se(OiPr)2 (X = OiPr, isopropoxo)", "PBE0-D3(BJ)": 1.777}, {"member": "Se(OtBu)2 (X = OtBu, tert-butoxo)", "PBE0-D3(BJ)": 1.778}, {"member": "Se(OSiMe3)2 (X = OSiMe3, trimethylsiloxo)", "PBE0-D3(BJ)": 1.777}, {"member": "Se(SH)2 (X = SH, sulfanyl)", "PBE0-D3(BJ)": 2.189}, {"member": "Se(SMe)2 (X = SMe, methanethiolato)", "PBE0-D3(BJ)": 2.182}]}]}